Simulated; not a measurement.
{"material": "amorphous SiO₂/largely crystalline HfO₂ with an oxide layer of 50% B and 50% Lu", "family": "dipole layers between amorphous silica and largely crystalline hafnia", "design": {"dopant": "B", "codopant": "Lu", "share": 50}, "added_cations_1e14_per_cm2": {"B": 3.63, "Lu": 3.63}, "method": "Learned potentials made this structure. NEP89 quenched the two films, and PET-MAD relaxed them, and then, with every mass set to 25 u, melted the middle of the stack at 5000 K, held it at 3200 K for 4.5 ps, cooled it to 1400 K in 9 ps and then to 100 K, and relaxed it. r²SCAN at 500 eV (PAW, Γ point, dipole correction) then relaxed it for up to 12 steps, towards 0.12 eV/Å. Atoms tagged 0 stayed where the potentials put them, and those tagged 2 moved as one body. The undoped stacks' and crystalline oxides' values were calculated beforehand in the DFT code, with the same PAW files. A threshold shift is the vacuum step of a blank, which is the same stack with a layer of HfO₂, less this stack's.", "check_against_measurements": "This method missed its check: for six elements, differences between mean shifts were 0.32 V off, where 0.25 was allowed and predicting no change gives 0.44. That supports a large change's direction, and not its size. The other quantities are unchecked. No measured shift was compared for B. No measured shift was compared for Lu.", "limits": "There is no silicon channel, gate metal or fixed charge, and the layer was put at the interface by hand. The potentials have no explicit long-range electrostatics. PET-MAD's energies favour large dipoles more than r²SCAN's do, so it probably exaggerates differences between layers. The slab's free faces can set its gap. The melt's height is fixed by an assumed volume for each oxide, which the added thickness mostly repeats.", "note": "This is one small glass. Its step scatters from glass to glass by 0.6 to 1.2 V, depending on the layer, so only the mean of many is a prediction. A state's shares are as the DFT code divides it among the atoms, and another division would give other shares.", "zero_of_the_shifts": "The blank only adds HfO₂ to HfO₂, which should shift nothing, yet its vacuum step lies 0.26 ± 0.05 V from that of the stack with no layer, for an unknown cause. So the zero of these shifts is unsure by about that much, and those from the blank were mostly more negative than the measured ones. This layer's mean shift is negative from the blank and positive from the stack with no layer, so the calculation doesn't show which way it moves a threshold.", "threshold_shift_of_all_cells_V": {"mean": -0.141, "standard_error": 0.079, "cells": 125, "mean_from_the_stack_with_no_layer": 0.133}, "r2SCAN": {"vacuum_step_hafnia_less_silica_eV": -0.715, "slab_gap_eV": 4.109, "highest_filled_state_shares": {"O": 0.96, "Si": 0.0, "Hf": 0.04, "Lu": 0.0, "B": 0.0}, "lowest_empty_state_shares": {"O": 0.54, "Si": 0.02, "Hf": 0.39, "Lu": 0.03, "B": 0.02}, "threshold_shift_V": -0.981, "largest_force_left_eV_per_angstrom": 0.059, "dopants": {"B": {"effective_coordination_number": 3.07, "oxygen_bond_angstrom": 1.395, "share_of_its_oxygens_on_Si": 0.33, "share_of_its_oxygens_on_Hf": 0.5}, "Lu": {"effective_coordination_number": 4.95, "oxygen_bond_angstrom": 2.174, "share_of_its_oxygens_on_Si": 0.58, "share_of_its_oxygens_on_Hf": 0.32}}, "Si_O_Si_bridges": 41, "oxygens_on_one_Si": 14, "O_O_bonds": 0}, "structure_from_the_learned_potentials": {"cell_angstrom": [10.5, 10.5, 29.0], "elements": "O O O O O Si Si O O O O O O O Si O O Si O O O Si Si Si Si O O Si O O O Si O Si O O O O O O O Si O O O Si O Si O O Si Si O O Si O Si O O Si Si O O O Si O Si O O Si O Si O O O O Hf Hf O Hf Hf O O O O O O O O Hf O O Hf Hf O Hf O Hf Hf O O O Hf O Hf Hf O Hf O Hf O O O O Hf O Hf Hf O Hf O Hf O Hf O O O O O O O O O O O O O O O Hf Hf Hf O O O O Lu O O B O O Lu O O O B O O B B Lu O Lu", "tags": "00010000110000011110000101110100111110010010011010111110110100111001111021121221221111122221212221111121122211212212122211121112221211222121211211111111111111111111", "positions_angstrom": [[8.595, 2.858, 5.274], [7.49, 2.323, 7.584], [4.572, 2.184, 7.869], [4.469, 3.752, 12.158], [8.938, 7.068, 8.526], [7.246, 3.088, 6.175], [4.482, 1.883, 6.28], [7.182, 4.684, 6.458], [7.171, 3.755, 12.062], [4.376, 0.248, 9.78], [0.291, 10.341, 7.939], [3.583, 8.041, 5.822], [9.866, 8.601, 6.233], [5.073, 6.066, 6.386], [10.054, 2.414, 5.876], [10.4, 3.93, 11.316], [2.133, 9.479, 10.585], [4.365, 1.856, 9.464], [2.976, 2.402, 10.001], [5.875, 2.416, 5.596], [7.478, 7.368, 6.424], [3.532, 6.531, 6.426], [8.811, 2.454, 8.506], [6.047, 7.978, 13.803], [6.568, 6.095, 6.961], [8.906, 3.901, 9.204], [0.391, 9.443, 12.741], [1.262, 5.245, 13.706], [2.935, 6.519, 7.947], [3.19, 5.064, 10.192], [10.207, 0.818, 5.538], [3.209, 9.513, 6.41], [1.456, 5.706, 15.213], [0.224, 9.895, 14.264], [0.606, 1.046, 11.262], [2.623, 1.577, 13.317], [8.949, 1.144, 9.42], [2.65, 5.409, 5.613], [6.499, 6.269, 8.582], [5.651, 2.357, 10.354], [4.184, 0.282, 6.034], [2.167, 3.931, 6.154], [0.757, 5.523, 9.387], [8.343, 9.506, 8.051], [10.048, 2.59, 7.486], [7.758, 6.688, 9.591], [5.865, 1.657, 13.009], [9.527, 10.202, 8.948], [8.736, 5.849, 10.646], [0.786, 3.398, 5.45], [3.829, 5.163, 11.694], [1.641, 2.156, 14.487], [6.965, 7.712, 10.573], [4.344, 8.222, 10.024], [0.696, 9.974, 11.214], [2.064, 4.099, 7.788], [3.419, 9.474, 9.586], [2.997, 8.791, 13.764], [1.741, 9.798, 5.814], [9.953, 4.812, 10.053], [8.673, 8.107, 7.257], [3.147, 9.31, 8.012], [10.009, 9.379, 10.252], [7.656, 8.2, 13.684], [5.42, 7.738, 11.08], [3.262, 2.797, 5.749], [2.335, 5.307, 8.859], [4.987, 6.265, 11.561], [5.447, 8.69, 12.44], [5.869, 2.908, 11.873], [8.187, 5.181, 14.761], [0.245, 10.005, 6.349], [3.999, 2.748, 23.659], [3.05, 3.221, 19.025], [6.856, 6.149, 16.519], [1.557, 2.747, 23.72], [10.027, 7.883, 19.509], [2.707, 4.497, 23.294], [9.207, 7.996, 21.705], [6.776, 2.934, 18.698], [0.118, 6.246, 22.195], [9.248, 9.752, 23.656], [3.237, 9.386, 18.424], [8.265, 7.699, 18.815], [4.962, 9.787, 20.063], [1.754, 0.845, 18.798], [5.38, 0.894, 15.129], [9.247, 2.751, 23.658], [6.806, 2.749, 23.712], [2.706, 0.997, 23.293], [6.487, 0.999, 21.894], [0.228, 6.151, 20.11], [7.953, 4.498, 23.287], [1.637, 4.551, 19.659], [1.557, 9.745, 23.718], [0.12, 2.748, 22.189], [9.209, 1.005, 21.702], [8.487, 0.728, 16.406], [10.276, 1.158, 19.25], [1.098, 8.984, 15.293], [9.183, 9.599, 14.852], [10.398, 9.79, 20.04], [2.706, 7.996, 23.295], [1.02, 3.522, 13.771], [3.749, 3.168, 17.181], [5.368, 6.249, 22.185], [6.482, 4.499, 21.896], [7.953, 7.998, 23.287], [4.433, 1.268, 17.75], [4.854, 6.689, 15.97], [3.959, 0.999, 21.708], [7.171, 10.124, 17.057], [6.806, 6.249, 23.711], [4.0, 9.751, 23.665], [1.819, 6.296, 17.039], [3.958, 8.003, 21.708], [4.039, 7.858, 19.567], [7.956, 0.999, 23.285], [1.235, 0.998, 21.904], [0.122, 9.746, 22.189], [0.785, 8.009, 17.856], [6.84, 6.44, 18.594], [2.724, 6.392, 19.065], [5.369, 2.748, 22.186], [3.056, 7.748, 16.011], [7.503, 4.669, 19.043], [0.344, 2.896, 20.037], [1.233, 4.499, 21.908], [1.559, 6.246, 23.726], [4.002, 6.249, 23.662], [5.723, 3.451, 17.173], [6.807, 9.75, 23.713], [5.452, 6.482, 20.04], [10.28, 0.253, 17.336], [9.204, 4.505, 21.703], [3.955, 4.503, 21.705], [9.248, 6.248, 23.667], [3.065, 10.132, 15.774], [1.235, 7.993, 21.906], [1.638, 9.836, 17.309], [5.368, 9.75, 22.19], [3.778, 0.926, 19.58], [7.606, 1.687, 14.825], [6.484, 8.0, 21.896], [0.973, 4.726, 17.849], [8.477, 1.841, 18.213], [4.087, 0.047, 13.652], [2.377, 2.486, 15.864], [0.435, 0.996, 14.624], [7.933, 6.143, 15.598], [8.684, 7.372, 15.653], [0.02, 5.96, 13.064], [5.08, 9.915, 16.895], [5.557, 6.473, 14.102], [5.225, 7.68, 17.783], [3.69, 5.226, 16.693], [8.514, 8.34, 14.745], [2.6, 5.353, 12.734], [5.468, 8.707, 15.12], [2.618, 8.828, 15.066], [6.348, 1.476, 14.364], [1.69, 2.698, 11.554], [5.406, 2.362, 20.009], [8.793, 4.808, 12.792]]}, "structure_after_r2SCAN": {"cell_angstrom": [10.5, 10.5, 29.0], "elements": "O O O O O Si Si O O O O O O O Si O O Si O O O Si Si Si Si O O Si O O O Si O Si O O O O O O O Si O O O Si O Si O O Si Si O O Si O Si O O Si Si O O O Si O Si O O Si O Si O O O O Hf Hf O Hf Hf O O O O O O O O Hf O O Hf Hf O Hf O Hf Hf O O O Hf O Hf Hf O Hf O Hf O O O O Hf O Hf Hf O Hf O Hf O Hf O O O O O O O O O O O O O O O Hf Hf Hf O O O O Lu O O B O O Lu O O O B O O B B Lu O Lu", "tags": "00010000110000011110000101110100111110010010011010111110110100111001111021121221221111122221212221111121122211212212122211121112221211222121211211111111111111111111", "positions_angstrom": [[8.595, 2.858, 5.274], [7.49, 2.323, 7.584], [4.572, 2.184, 7.869], [4.604, 3.876, 12.101], [8.938, 7.068, 8.526], [7.246, 3.088, 6.175], [4.482, 1.883, 6.28], [7.182, 4.684, 6.458], [7.27, 3.947, 11.938], [4.355, 0.313, 9.811], [0.291, 10.341, 7.939], [3.583, 8.041, 5.822], [9.866, 8.601, 6.233], [5.073, 6.066, 6.386], [10.054, 2.414, 5.876], [10.423, 3.908, 11.285], [2.162, 9.41, 10.537], [4.419, 1.907, 9.464], [3.066, 2.533, 9.99], [5.875, 2.416, 5.596], [7.478, 7.368, 6.424], [3.532, 6.531, 6.426], [8.811, 2.454, 8.506], [6.33, 8.247, 13.699], [6.568, 6.095, 6.961], [8.905, 3.906, 9.192], [0.524, 9.565, 12.73], [1.397, 5.43, 13.658], [2.935, 6.519, 7.947], [3.207, 5.149, 10.199], [10.207, 0.818, 5.538], [3.209, 9.513, 6.41], [1.577, 5.978, 15.136], [0.467, 10.098, 14.231], [0.758, 1.073, 11.142], [2.818, 1.783, 13.26], [8.946, 1.145, 9.42], [2.65, 5.409, 5.613], [6.499, 6.269, 8.582], [5.737, 2.409, 10.308], [4.184, 0.282, 6.034], [2.167, 3.931, 6.154], [0.762, 5.517, 9.374], [8.343, 9.506, 8.051], [10.048, 2.59, 7.486], [7.779, 6.672, 9.588], [6.104, 1.824, 12.93], [9.527, 10.202, 8.948], [8.782, 5.86, 10.632], [0.786, 3.398, 5.45], [3.923, 5.276, 11.662], [1.873, 2.37, 14.453], [7.057, 7.761, 10.534], [4.46, 8.301, 9.971], [0.77, 9.995, 11.167], [2.064, 4.099, 7.788], [3.458, 9.5, 9.572], [3.213, 9.063, 13.657], [1.741, 9.798, 5.814], [9.958, 4.808, 10.04], [8.673, 8.107, 7.257], [3.147, 9.31, 8.012], [10.03, 9.409, 10.264], [7.917, 8.557, 13.592], [5.522, 7.844, 11.048], [3.262, 2.797, 5.749], [2.335, 5.307, 8.859], [5.063, 6.39, 11.548], [5.642, 8.866, 12.342], [5.999, 3.047, 11.786], [8.513, 5.28, 14.815], [0.245, 10.005, 6.349], [4.398, 3.058, 23.553], [3.405, 3.536, 18.917], [7.146, 6.4, 16.435], [1.956, 3.058, 23.614], [10.363, 8.188, 19.439], [3.106, 4.807, 23.188], [9.606, 8.307, 21.599], [7.126, 3.259, 18.587], [0.517, 6.556, 22.089], [9.646, 10.062, 23.55], [3.553, 9.654, 18.345], [8.615, 7.991, 18.714], [5.33, 10.092, 19.939], [2.1, 1.148, 18.693], [5.658, 1.185, 15.086], [9.646, 3.062, 23.552], [7.204, 3.059, 23.607], [3.105, 1.307, 23.187], [6.886, 1.31, 21.788], [0.614, 6.474, 20.012], [8.352, 4.809, 23.181], [1.982, 4.853, 19.562], [1.956, 10.056, 23.612], [0.519, 3.059, 22.083], [9.608, 1.315, 21.596], [8.815, 1.016, 16.32], [10.628, 1.46, 19.159], [1.381, 9.22, 15.247], [9.45, 9.829, 14.855], [10.792, 10.089, 19.937], [3.105, 8.306, 23.189], [1.171, 3.706, 13.758], [4.064, 3.44, 17.078], [5.767, 6.56, 22.079], [6.881, 4.81, 21.79], [8.352, 8.308, 23.181], [4.758, 1.551, 17.654], [5.152, 6.949, 15.874], [4.358, 1.31, 21.602], [7.498, 10.404, 16.946], [7.205, 6.56, 23.605], [4.398, 10.062, 23.559], [2.098, 6.564, 16.931], [4.357, 8.313, 21.602], [4.378, 8.14, 19.464], [8.355, 1.31, 23.179], [1.634, 1.308, 21.798], [0.521, 10.057, 22.083], [1.107, 8.285, 17.779], [7.184, 6.749, 18.484], [3.086, 6.668, 18.941], [5.768, 3.059, 22.08], [3.349, 7.975, 15.87], [7.856, 4.991, 18.937], [0.721, 3.189, 19.939], [1.632, 4.81, 21.802], [1.958, 6.557, 23.62], [4.401, 6.56, 23.556], [6.036, 3.761, 17.088], [7.206, 10.06, 23.607], [5.825, 6.804, 19.941], [10.6, 0.538, 17.258], [9.603, 4.815, 21.597], [4.354, 4.813, 21.599], [9.646, 6.558, 23.561], [3.36, 10.369, 15.69], [1.634, 8.303, 21.8], [1.949, 10.109, 17.244], [5.767, 10.06, 22.084], [4.139, 1.222, 19.494], [7.9, 1.93, 14.691], [6.883, 8.31, 21.79], [1.284, 5.003, 17.766], [8.805, 2.142, 18.1], [4.344, 0.289, 13.611], [2.649, 2.718, 15.797], [0.662, 1.21, 14.563], [8.223, 6.336, 15.528], [8.955, 7.562, 15.489], [0.15, 6.046, 12.925], [5.401, 10.188, 16.815], [5.937, 6.722, 14.031], [5.534, 7.96, 17.664], [3.958, 5.483, 16.535], [8.769, 8.593, 14.66], [2.772, 5.52, 12.759], [5.717, 8.992, 14.993], [2.88, 9.065, 14.976], [6.626, 1.704, 14.285], [1.755, 2.762, 11.518], [5.775, 2.668, 19.9], [8.965, 4.779, 12.833]]}, "run_times": ["melt and quench of 2 cells with the learned potential PET-MAD, 64 runs (164 atoms): 3,859 to 5,714 s each on 4 vCPUs (AMD EPYC, Intel Xeon).", "r²SCAN relaxation, 127 runs (164 atoms): 118 to 786 s each on 16 vCPUs (AMD EPYC, Intel Xeon).", "HSE06 single point, 4 runs (164 atoms): 453 to 815 s each on 16 vCPUs (AMD EPYC, Intel Xeon)."]}